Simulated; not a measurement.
{"formula": "CuCoO2", "space_group": "R-3m", "property": "refractive index and optical absorption", "method": {"name": "r²SCAN+U by independent particles, moved to HSE06's gap, without excitons, local fields, phonons or spin–orbit coupling", "program": "dft"}, "notes": ["The onsets share the error of HSE06's gap. In our tests on eight compounds of Cr, Fe, Co or Ni without moments, HSE06's gap was always wider than the measured one, by 0.5 to 2.3 eV, about as much as it lay above plain r²SCAN's.", "Coordinates of k are in the reciprocal axes of the conventional cell.", "The remaining notes are on the crystal's structure and ground state.", "r²SCAN+U puts Cu's and Ag's filled d levels too high, so such a compound's gap is typically 0.8 to 1.5 eV too narrow, and can close."], "caution": "Some of these results are doubtful; see the notes after them.", "values": {"refractive_index_at_long_wavelengths": 2.72, "electronic_permittivity": 7.41, "refractive_index_at_589_nm": 2.98, "refractive_index_at_589_nm_by_polarisation": {"across c": 3.06, "along c": 2.82}, "birefringence_at_long_wavelengths": 0.171, "birefringence_at_589_nm": 0.239, "abbe_number": null, "onset_of_direct_absorption_at_1_per_μm_eV": 3.21, "onset_above_band_gap_eV": 0.78, "onset_of_direct_absorption_at_10_per_μm_eV": 3.22, "direct_absorption_at_589_nm_per_μm": 0, "efficiency_of_an_ideal_solar_cell_0.5_μm_thick_by_direct_absorption_percent": 2.0}, "structure": {"cell": {"a": 2.837, "c": 16.887}, "sites": [["Cu", "3a", 0, 0, 0], ["Co", "3b", 0, 0, 0.5], ["O", "6c", 0, 0, 0.1088]], "relaxed_in": "r²SCAN+U (U = 2.3 eV on Co)", "starting_structure": "a guess, made by putting other elements into another crystal's structure, and relaxing or resizing it with learned potentials"}, "ground_state": {"method": "r²SCAN+U", "program": "dft", "energy_above_hull_meV_per_atom": 0, "magnetic_order": "none"}, "notes_on_the_results": {"notes": ["The shift to HSE06's gap, of 1.21 eV, is probably set by d or f levels. It would then be false for the other transitions, and this spectrum far from the real one.", "Every transition is moved up by 1.21 eV, which makes the least direct gap 3.21 eV, as in HSE06. The band gap in HSE06 is 2.43 eV, and without phonons nothing is absorbed between the two.", "The transition across r²SCAN+U's least direct gap, at a point near k = (0.01, 0.4, 0.93), is allowed: its Kane energy 2|p|²/m is 1.06 eV, as a mean over polarisations (1.6 across c and 0.00 along c).", "Some polarisation reaches 1 per μm at 3.21 eV, and at 3.31 eV all of them do, a spread of 0.10 eV. By axis, it is first reached at 3.21 eV across c and 3.31 eV along c.", "Up to 10 eV, the mean ε₂, smoothed, has peaks of 13 at 3.5 eV, 14 at 4.8 eV and 7.5 at 8.1 eV.", "The mean index rises by 0.2609 from 656 to 486 nm, for an Abbe number of 7.6, which doesn't count, since with phonons the crystal would absorb some of that light across its indirect gap.", "Sunlight (AM1.5G) offers 7.2 mA/cm² above the band gap of 2.43 eV, of which a film 500 nm thick on a mirror, with no reflection at its front, absorbs 1.0 by direct transitions. With only the radiative loss of a perfect absorber with that gap, a film's efficiency would be 2.0%. With so indirect a gap a real film also absorbs with a phonon's help, as silicon does, and could be far more efficient.", "If this gap lies between the filled and the empty d levels of Co, HSE06 may overstate it, since in pyrite it sets such levels over 1 eV farther apart than GW does (Zhang and Jiang, 2021, Front. Chem. 9, 747972). The onsets would then be too high, and the index too low.", "The remaining notes are on the crystal's structure and ground state.", "The crystal's relaxation began in space group C2/m with 4 atoms in the primitive cell, and ended within 0.03 Å of the higher symmetry of space group R-3m."], "on_the_method": {"known_error": "In our test on pyrite, in which so large a shift was set by d levels, this method put the edge of absorption over 1 eV too high."}}, "run_times": {"this_property": ["HSE06 single point with band energies (4 atoms, 400 k-points, bands at 7 k-points): 12 s on 16 vCPUs (AMD EPYC).", "r²SCAN+U single point with independent-particle optics, 2 runs (4 atoms, 1,323 k-points): 12 s (1 k-point for the optics, 12 empty bands) and 88 s (16 empty bands) on 4 vCPUs (AMD EPYC).", "Together these used 9.9 vCPU-minutes."]}}